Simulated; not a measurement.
{"formula": "BaAg2InSn", "space_group": "Imm2", "property": "orbital make-up of the electronic states", "method": {"name": "r²SCAN, with Löwdin's projections of the states", "program": "our DFT code", "known_error": "In our tests on 61 crystals, our DFT code and VASP agreed within 0.05 eV on a centre and 1 point on a share nine times in ten, but another choice of orbitals often changes a share by 10 to 60% of itself, and typically moves a centre by 0.1 eV, or by 0.3 for an early metal's d and 0.7 for a metal's p."}, "notes": ["Our DFT code projects the states on free atoms' orbitals, made orthogonal by Löwdin's method, and our own script averages over energy, so counts and shares are approximate.", "A shell's centre is the mean energy of the middle 80% of its filled states, over all its element's atoms, and its marks are the means around their 10% and 90% points. Its count includes its share of the bonds, so a formally empty shell has one too.", "Energies are from the Fermi level, and states are counted down to −12 eV, or −17 for Ba 5p, In 5s, In 5p, Sn 5s and Sn 5p. A shell may have gaps between its marks, so its centre is a mean and needn't be a level. Weight in a distant band can pull a mark far out, and the centre too.", "Densities of states are of both spins, and are converged to about 5%, except beside narrow peaks and in dips. Those at the Fermi level are averaged over about 0.1 eV, so beside a steep edge they take in its tail.", "The rest of the states lies in shells that aren't named, such as most elements' outer s, or in no orbital, as between the atoms. Most metals' empty p shells aren't projected on, so their neighbours' counts and shares take in part of that weight.", "The empty d shell of Ba is projected on for the shares, and not for the counts.", "The d shell of Ba is wide enough to take in part of the neighbours' states, so its weight at the Fermi level can be too high.", "These states are calculated without spin–orbit coupling, which would split Ba 5p, In 5p and Sn 5p."], "structure": {"cell": {"a": 4.723, "b": 4.853, "c": 11.859}, "sites": [["Ba", "2a", 0, 0, 0], ["Ag", "2a", 0, 0, 0.3784], ["Ag", "2b", 0, 0.5, 0.7353], ["In", "2b", 0, 0.5, 0.2617], ["Sn", "2a", 0, 0, 0.614]], "relaxed_in": "r²SCAN", "starting_structure": "a calculated one from the Alexandria database"}, "values": {"filled_shells": {"Ba 5p": {"electrons_per_atom": 6.0, "centre_eV": -13.96, "lower_mark_eV": -14.0, "upper_mark_eV": -13.7}, "Ag 4d": {"electrons_per_atom": 9.8, "centre_eV": -4.93, "lower_mark_eV": -5.5, "upper_mark_eV": -4.1}, "In 5s": {"electrons_per_atom": 1.4, "centre_eV": -5.45, "lower_mark_eV": -8.5, "upper_mark_eV": -1.6}, "In 5p": {"electrons_per_atom": 2.5, "centre_eV": -2.6, "lower_mark_eV": -7.0, "upper_mark_eV": -0.6}, "Sn 5s": {"electrons_per_atom": 1.5, "centre_eV": -7.41, "lower_mark_eV": -8.8, "upper_mark_eV": -2.8}, "Sn 5p": {"electrons_per_atom": 3.4, "centre_eV": -2.39, "lower_mark_eV": -5.8, "upper_mark_eV": -0.6}}, "states_at_the_fermi_level_per_eV_per_atom": 0.45, "mean_states_per_eV_per_atom_in_ranges_from_the_fermi_level": {"−1.5 to 0 eV": 0.43, "−0.3 to 0 eV": 0.32, "0 to 0.3 eV": 0.43, "0 to 1.5 eV": 0.38}, "shares_at_the_fermi_level_percent": {"Ba 5d": 32, "Sn 5p": 23, "In 5p": 13, "Ag 4d": 3, "In 5s": 3, "Sn 5s": 2, "the rest": 24}, "states_at_the_fermi_level_per_eV_per_atom_of_its_element": {"Ba 5d": 0.71, "Ag 4d": 0.039, "In 5s": 0.074, "In 5p": 0.28, "Sn 5s": 0.041, "Sn 5p": 0.51}}, "ground_state": {"method": "r²SCAN", "program": "our DFT code", "energy_above_hull_meV_per_atom": 26, "magnetic_order": "none"}, "notes_on_the_results": {"notes": ["Within 1.5 eV of the Fermi level the density of states, per eV and atom and averaged over about 0.1 eV, is highest (0.58) at the lower end of that range. Within 1.5 eV of the Fermi level it is lowest (0.26) at −0.25 eV."]}, "run_times": {"this_property": ["Our DFT code, r²SCAN single point with density of states, 2 runs (5 atoms, 8×8×8 k-mesh, 15×15×15 k-mesh for the density of states): 30 to 32 s each on 16 vCPUs (AMD EPYC).", "Of these, the runs added for the analysis of the shells (methods run: r²SCAN) used 8.0 vCPU-minutes.", "Of these, the runs added for the analysis of the Fermi level (methods run: r²SCAN) used 8.5 vCPU-minutes.", "A calculation may also rest on runs that weren't added for it."]}}